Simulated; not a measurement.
{"formula": "TlCu(CO3)(OH)", "space_group": "P6_3/m", "property": "band gap and magnetic moments under pressure", "method": {"name": "r²SCAN+rVV10, from cells of slightly less and more volume with the shape and atoms relaxed, at 0 K", "program": "dft", "known_error": "In our tests of r²SCAN on nine mostly stiff crystals without moments, the gap's dE/d ln V was on average 1.0 eV from the measured one and its dE/dP 7 meV per GPa, though a soft crystal's error per GPa can be many times that, and those tests say nothing of a magnet's slopes."}, "notes": ["The slopes leave out spin–orbit coupling, which can change them.", "The remaining notes are on the crystal's structure and ground state.", "r²SCAN binds monovalent Cu in oxides too weakly against divalent Cu and the metal, by about 0.1 eV for each Cu atom in our test against measurement. So it makes Cu₂O unstable against CuO and Cu, though the real one is stable.", "Without a U, the gap in r²SCAN+rVV10 of a compound with moments on an open d shell can be several times too narrow.", "r²SCAN+rVV10 can choose the wrong magnetic order, or give one to a crystal that really has none."], "caution": "Some of these results are doubtful; see the notes after them.", "structure": {"cell": {"a": 10.808, "c": 6.025}, "sites": [["Tl", "6h", 0.1319, 0.2789, 0.25], ["Cu", "6g", 0.5, 0, 0], ["H", "6h", 0.1972, 0.5989, 0.25], ["C", "6h", 0.4296, 0.1948, 0.25], ["O", "6h", 0.1125, 0.5057, 0.25], ["O", "6h", 0.3892, 0.2866, 0.25], ["O", "12i", 0.147, 0.6986, 0.5631]], "relaxed_in": "r²SCAN+rVV10", "starting_structure": "a calculated one from the Materials Project"}, "values": {"gap_slope_with_pressure_meV_per_GPa": 9.8, "gap_slope_with_log_volume_eV": -0.32, "least_direct_gap_slope_with_log_volume_eV": 1.25, "log_moment_slope_with_log_volume": 0.05, "hydrostatic_bulk_modulus_GPa": 32.3}, "ground_state": {"method": "r²SCAN+rVV10", "program": "dft", "energy_above_hull_meV_per_atom": 14, "band_gap_eV": 1.54, "band_gap_with_spin_orbit_eV": 1.52, "magnetic_order": "ferromagnetic", "kind_of_order_is_decided_in_this_method": false}, "notes_on_the_results": {"notes": ["With 2% less and more volume (steps of 0.02 in ln V), and the shape and atoms relaxed, in the same magnetic order, the pressure changes by +0.70 and −0.59 GPa, which is a bulk modulus of 32.3 GPa. Each 1% of volume changes a by 0.45% and c by 0.11%.", "The r²SCAN+rVV10 gap changes by +6 meV when squeezed and by −6 meV when stretched, so dE/d ln V is −0.32 eV and dE/dP is 9.8 meV per GPa.", "The least direct gap changes by −23 meV when squeezed and by +26 meV when stretched, so its dE/d ln V is 1.25 eV and its dE/dP is −38.6 meV per GPa.", "The integral of the spin density's size, which is 0.14 μB per atom, changes by −0.09% when squeezed and by +0.11% when stretched, so d ln m/d ln V is 0.05. The net moment doesn't change.", "A slope of under 1 eV in the volume is within the method's error, so even its sign is unsure.", "The remaining notes are on the crystal's structure and ground state.", "The magnetic order is undecided, since the lowest states are too close to rank with confidence."]}, "run_times": {"this_property": ["r²SCAN+rVV10 relaxation in a fixed cell, 7 runs (48 atoms, 96 k-points, spin-polarised): from 34 s (1 step) to 2.1 min (7 steps) on 16 vCPUs (AMD EPYC), summing to 8.2 min.", "r²SCAN+rVV10 single point with band energies, 3 runs (48 atoms, 96 k-points, bands at 35 k-points, spin-polarised): 53 to 70 s each on 16 vCPUs (AMD EPYC), summing to 3.1 min.", "Together these used 3.0 vCPU-hours."]}}